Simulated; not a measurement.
{"series": "C between two crystals of Al3Sc(111)", "what_changes": "its amount", "about": "These values are gathered from the members' own records, and the series may have further members that aren't given here. A pair of members is compared in the methods that have both. The methods disagree on it if two put it in opposite orders, each by more than any stated margin, and it's otherwise too close to tell if one is within that margin. Signs are counted likewise. A percentage is null where the mean size is within the margin. Agreement between methods doesn't show that they're right.", "quantities": [{"quantity": "the specific resistance at 300 K, in fΩ m²", "methods_and_checks": ["Landauer transmission at zero bias between perfect leads, by plane-wave DFT, with every method on one structure. The value is 1/G − (1/G₁ + 1/G₂)/2, where G₁ and G₂ are the ballistic conductances of the two leads alone. A join with foreign atoms is in the lowest form that was found with the conductors' faces free to rearrange, and not as a process would leave it. Leads of one conductor are aligned or twinned, so their clean join has no ordinary grain boundary and little or no resistance, whereas two conductors' has its own. Its values can differ twofold between nearly tied forms, or between repeats. This method missed its lab check. On sharp joins of 27 pairs of elemental metals, the main method differed from the resistances measured in cold, mostly sputtered multilayers by a factor of 1.8 on average, with 16 too high, and several off by over threefold. A magnet counted by a quarter of the sum of its two spins' resistances. Without the 4 pairs that mix most in those samples the mean factor was 1.6. Where two pairs' measurements differ by over 75%, it ordered them rightly 83% of the time. Through a layer of h-BN it was many orders of magnitude under the one measurement, whose transferred sheet may not have been in clean contact. We found no usable measurement for a conducting liner, a residue or a compound's join."], "members": [{"member": "about 3 C atoms per nm²", "note": "It has 3.5 per nm². From the bottom up, the repeat's layers of atoms around the C are 9 Al + 3 Sc / 9 Al + 3 Sc / 2 C / 9 Al + 3 Sc / 1 C / 9 Al + 3 Sc / 9 Al + 3 Sc, with 2.4, 1.2, 1.2, 1.2, 1.2 and 2.4 Å between their mean heights. The plane there that the fewest bonds between the leads' atoms cross has 96% as many as in the lower crystal, counting a bond as fading from 2.98 to 3.32 Å. Other forms, in r²SCAN: 1.01 (0.01 J/m² higher) and 1.64 (0.03 J/m² higher).", "r²SCAN": 1.13, "PBEsol": 1.1, "LAK": 1.14}, {"member": "about 7.5 C atoms per nm²", "note": "It has 8.1 per nm². From the bottom up, the repeat's layers of atoms around the C are 9 Al + 3 Sc / 9 Al + 3 Sc / 7 C / 9 Al + 3 Sc / 9 Al + 3 Sc, with 2.5, 1.2, 1.2 and 2.5 Å between their mean heights. The plane there that the fewest bonds between the leads' atoms cross has 85% as many as in the lower crystal, counting a bond as fading from 2.98 to 3.32 Å. Other forms, in r²SCAN: 1.77 (0.00 J/m² higher) and 2.34 (0.05 J/m² higher).", "r²SCAN": 1.93, "PBEsol": 1.98, "LAK": 1.91}, {"member": "about 12 C atoms per nm²", "note": "It has 11.5 per nm². From the bottom up, the repeat's layers of atoms around the C are 9 Al + 3 Sc / 9 Al + 3 Sc / 3 C / 9 Al + 3 Sc + 1 C (over 0.8 Å) / 5 C + 1 Al (over 0.7 Å) / 8 Al + 3 Sc / 1 C / 9 Al + 3 Sc / 9 Al + 3 Sc, with 2.4, 1.3, 1.3, 1.4, 1.2, 1.2, 1.2 and 2.4 Å between their mean heights. The plane there that the fewest bonds between the leads' atoms cross has 67% as many as in the lower crystal, counting a bond as fading from 2.98 to 3.32 Å. Other forms, in r²SCAN: 3.16 (0.01 J/m² higher) and 2.22 (0.01 J/m² higher).", "r²SCAN": 2.96, "PBEsol": 2.84, "LAK": 3.01}], "agreement": {"margin": 0.02, "all methods": {"on_each_member's_sign": {"agree": 3, "disagree": 0}, "on_each_pair's_order": {"agree": 3, "disagree": 0}}, "PBEsol against r²SCAN": {"on_each_member's_sign": {"agree": 3, "disagree": 0}, "on_each_pair's_order": {"agree": 3, "disagree": 0}, "mean_difference": -0.0333, "mean_absolute_difference_as_percent_of_the_mean_size": 3.3, "mean_absolute_difference_in_changes_between_members_as_percent_of_their_mean_size": 9.3}, "LAK against r²SCAN": {"on_each_member's_sign": {"agree": 3, "disagree": 0}, "on_each_pair's_order": {"agree": 3, "disagree": 0}, "mean_difference": 0.0133, "mean_absolute_difference_as_percent_of_the_mean_size": 1.3, "mean_absolute_difference_in_changes_between_members_as_percent_of_their_mean_size": 3.8}}}, {"quantity": "the least work of separation that was found, with the foreign atoms free to take either face, in J/m²", "methods_and_checks": ["Plane-wave DFT, at 0 K, with the other methods as single points. A join with foreign atoms is in the lowest form that was found with the conductors' faces free to rearrange, and not as a process would leave it. Leads of one conductor are aligned or twinned, so their clean join has no ordinary grain boundary and little or no resistance, whereas two conductors' has its own. Its values can differ twofold between nearly tied forms, or between repeats. The work of separation is the least that was found for a cut at the join, with the foreign atoms free to take any place on either face, so a fast crack may need more. The leads' atoms only relax after each such move, though that can rebuild a face. None comes from or goes to the bulk on parting, so the faces keep any vacancies of the join. Works of adhesion missed our lab check, on 12 similar pairs, nearly all with Cu. Clean cells at 0 K differed from the measurements, most of which were made hot, by 99% of their size on average (10 too high)."], "members": [{"member": "about 3 C atoms per nm²", "note": "It has 3.5 per nm². From the bottom up, the repeat's layers of atoms around the C are 9 Al + 3 Sc / 9 Al + 3 Sc / 2 C / 9 Al + 3 Sc / 1 C / 9 Al + 3 Sc / 9 Al + 3 Sc, with 2.4, 1.2, 1.2, 1.2, 1.2 and 2.4 Å between their mean heights. The plane there that the fewest bonds between the leads' atoms cross has 96% as many as in the lower crystal, counting a bond as fading from 2.98 to 3.32 Å.", "r²SCAN": 2.45, "PBEsol": 2.56, "RPBE": 2.02}, {"member": "about 7.5 C atoms per nm²", "note": "It has 8.1 per nm². From the bottom up, the repeat's layers of atoms around the C are 9 Al + 3 Sc / 9 Al + 3 Sc / 7 C / 9 Al + 3 Sc / 9 Al + 3 Sc, with 2.5, 1.2, 1.2 and 2.5 Å between their mean heights. The plane there that the fewest bonds between the leads' atoms cross has 85% as many as in the lower crystal, counting a bond as fading from 2.98 to 3.32 Å.", "r²SCAN": 2.31, "PBEsol": 2.43, "RPBE": 1.92}, {"member": "about 12 C atoms per nm²", "note": "It has 11.5 per nm². From the bottom up, the repeat's layers of atoms around the C are 9 Al + 3 Sc / 9 Al + 3 Sc / 3 C / 9 Al + 3 Sc + 1 C (over 0.8 Å) / 5 C + 1 Al (over 0.7 Å) / 8 Al + 3 Sc / 1 C / 9 Al + 3 Sc / 9 Al + 3 Sc, with 2.4, 1.3, 1.3, 1.4, 1.2, 1.2, 1.2 and 2.4 Å between their mean heights. The plane there that the fewest bonds between the leads' atoms cross has 67% as many as in the lower crystal, counting a bond as fading from 2.98 to 3.32 Å.", "r²SCAN": 2.33, "PBEsol": 2.46, "RPBE": 1.95}], "agreement": {"margin": 0.05, "all methods": {"on_each_member's_sign": {"agree": 3, "disagree": 0}, "on_each_pair's_order": {"agree": 2, "disagree": 0, "too_close_to_tell": 1}}, "PBEsol against r²SCAN": {"on_each_member's_sign": {"agree": 3, "disagree": 0}, "on_each_pair's_order": {"agree": 2, "disagree": 0, "too_close_to_tell": 1}, "mean_difference": 0.12, "mean_absolute_difference_as_percent_of_the_mean_size": 5.1, "mean_absolute_difference_in_changes_between_members_as_percent_of_their_mean_size": 14.3}, "RPBE against r²SCAN": {"on_each_member's_sign": {"agree": 3, "disagree": 0}, "on_each_pair's_order": {"agree": 2, "disagree": 0, "too_close_to_tell": 1}, "mean_difference": -0.4, "mean_absolute_difference_as_percent_of_the_mean_size": 16.9, "mean_absolute_difference_in_changes_between_members_as_percent_of_their_mean_size": 35.7}}}]}